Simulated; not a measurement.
{"molecule": "SOBr2", "what": "The cross section and rate for the ionisation of thionyl bromide by electrons, with its polarisability, in the gas", "formula": "Br2OS", "about": "Each species is calculated as one molecule in vacuum, in its lowest form found. Molecules are chosen to fill series, and some have never been made.", "series": ["The ions of MOBr2, in the gas", "The ions of S(O)X2, in the gas", "The ions of SOₙBr2, in the gas", "The ions of SOBrₙ, in the gas"], "method": {"structure": "The lowest form found of the neutral, a singlet, from starts that the learned potential OrbMol-v2 proposed. It was relaxed in ωB97X-D3(BJ), in PySCF.", "cross_section": "The binary-encounter-Bethe (BEB) model of Kim and Rudd (Phys. Rev. A 50, 3954), a formula with no fitted constant, on the binding and kinetic energies of Hartree–Fock orbitals from PySCF 2.15.1. Those are in def2-TZVP. The level with the largest share (91%) of the orbital that ωB97X-D3(BJ)'s ion lacks is moved to ωB97M-V's vertical ionisation energy, as is any that lies above that, and the others keep Hartree–Fock's energies, which are often too deep. The rates depend strongly on those levels, so they're rougher than the peak. It's the total over all the ions that a collision gives, but leaves out excitation followed by autoionisation. Orbitals of like energies are listed together. Atoms beyond Ne have that basis uncontracted, and SBKJC core potentials, after Huo and Kim (Chem. Phys. Lett. 319, 576). Ionisation from those cores is left out.", "on_G₀W₀'s_levels": "The same sum, on ωB97X-D3(BJ)'s orbitals in that basis, with their binding energies from PySCF's G₀W₀ (density-fitted, by analytic continuation), and with no level moved. Each estimates a band of the photoelectron spectrum, without spin–orbit coupling, though beyond about 20 eV a real band often breaks up into satellites. Levels that DFT puts deeper than 40 eV only keep DFT's energies, and are marked so. A level's make-up is Löwdin's, in the free atoms' orbitals.", "dipole_and_polarisability": "ωB97M-V without its VV10 term, in PySCF, with all electrons in x2c-TZVPPall and diffuse functions. The polarisability is the electronic part alone, from the dipole in small static fields."}, "checks_against_measurements": ["On 13 measured peak cross sections of main-group molecules (etchants, CO2 and halides of Si, Ga, Ge and Sn), BEB on Hartree–Fock's levels is off by a mean of 1.54 Å² (20.6%), and it misses the limits that were set beforehand (20% in values, 50% in their differences, and 85% of those with the right sign). Its mean signed error is -9.8%, and its largest is 3.71 Å². Its differences between related molecules are 38% off, and 10 of the 11 that are clearly not zero have the right sign. On those 13, BEB on G₀W₀'s levels is off by 22.7%, and misses the limits too. On 7 more (alcohols, oxides of nitrogen and C2H2), which are too few to judge, the two are off by 12.5% and 20.6%, or 16.1% and 19.5% with a rough value for SiMe4.", "The rates, and the cross sections away from the peak, aren't checked.", "On 240 measured photoelectron bands up to 20 eV, of 50 small closed-shell molecules with no metal (matched in order), G₀W₀ is off by a mean of 0.24 eV (1.6%) and at most 1.0 eV, which passes the limit of 3% that was set beforehand. On 58 measured first bands of closed shells, many with heavy atoms, G₀W₀ is off by a mean of 0.15 eV (1.3%) and at most 0.5 eV, which passes the limit of 3% that was set beforehand. Radicals' aren't checked.", "On 16 measured polarisabilities (of hydrides, halides, three metallocenes and OsO4), ωB97M-V is off by a mean of 0.31 Å³ (3.6%), which passes the limit of 6% that was set beforehand, as do its trends. It had no case like this one, so this counts as unchecked."], "vertical_ionisation_energy_eV": {"ωB97M-V": 10.48, "PBE0-D3(BJ)": 10.42, "r²SCAN-D4": 10.34, "B2GP-PLYP-D3(BJ)": 10.65, "CCSD(T)": 10.55}, "Hartree–Fock_orbitals_[binding_eV,kinetic_eV,electrons]": [[11.2, 30.7, 2, "moved to the ionisation energy"], [11.6, 19.9, 2], [12.0, 23.6, 2], [12.5, 23.5, 2], [13.3, 36.4, 2], [13.4, 23.8, 2], [17.5, 41.9, 2], [17.8, 33.0, 2], [18.0, 44.1, 2], [24.1, 30.1, 2], [28.8, 13.8, 2], [30.4, 17.6, 2], [39.4, 59.6, 2], [560.5, 794.5, 2]], "BEB_cross_section_Å²": {"12 eV": 0.233, "15 eV": 1.71, "20 eV": 4.3, "30 eV": 7.89, "50 eV": 10.8, "70 eV": 11.4, "100 eV": 11.0, "200 eV": 8.6, "500 eV": 4.98, "1000 eV": 3.0}, "its_peak": {"eV": 72, "Å²": 11.4}, "BEB_rate_coefficient_for_Maxwellian_electrons_m³_per_s": {"kT = 2 eV": {"value": 2.3e-16, "with_the_methods'_highest_and_lowest_ionisation_energies": [2.2e-16, 2.4e-16]}, "kT = 3 eV": {"value": 2.1e-15, "with_the_methods'_highest_and_lowest_ionisation_energies": [2.1e-15, 2.2e-15]}, "kT = 5 eV": {"value": 1.5e-14, "with_the_methods'_highest_and_lowest_ionisation_energies": [1.5e-14, 1.5e-14]}, "kT = 10 eV": {"value": 7.9e-14, "with_the_methods'_highest_and_lowest_ionisation_energies": [7.9e-14, 8e-14]}}, "on_G₀W₀'s_levels": {"G₀W₀_levels_[binding_eV,kinetic_eV,electrons,make-up]": [[10.6, 33.6, 2, "50% Br 4p, 24% O 2p"], [10.9, 20.4, 2, "99% Br 4p"], [11.3, 24.4, 2, "90% Br 4p"], [11.7, 25.6, 2, "84% Br 4p"], [12.4, 23.8, 2, "82% Br 4p"], [12.4, 39.1, 2, "51% Br 4p, 44% O 2p"], [15.7, 45.8, 2, "50% O 2p, 30% S 3p"], [16.2, 40.0, 2, "42% O 2p, 30% S 3p"], [16.3, 30.0, 2, "37% S 3p, 29% O 2p"], [21.1, 30.4, 2, "34% S 3s, 28% Br 4s"], [24.9, 14.0, 2, "89% Br 4s"], [26.1, 19.2, 2, "64% Br 4s"], [33.5, 57.3, 2, "55% O 2s, 24% S 3s"], [524.2, 793.8, 2, "100% O 1s", "DFT's"]], "BEB_cross_section_Å²": {"12 eV": 0.421, "15 eV": 2.25, "20 eV": 5.24, "30 eV": 9.24, "50 eV": 12.3, "70 eV": 12.8, "100 eV": 12.3, "200 eV": 9.52, "500 eV": 5.48, "1000 eV": 3.29}, "its_peak": {"eV": 69, "Å²": 12.8}, "BEB_rate_coefficient_for_Maxwellian_electrons_m³_per_s": {"kT = 2 eV": 3.1e-16, "kT = 3 eV": 2.8e-15, "kT = 5 eV": 1.8e-14, "kT = 10 eV": 9.4e-14}, "agreement": "Its first level, at 10.62 eV, is within 1% of ωB97M-V's vertical ionisation energy without its spin–orbit shift. Its peak is 13% above that on Hartree–Fock's levels, and its rate at kT = 3 eV is 29% above theirs."}, "in_ωB97M-V": {"dipole_moment_D": 1.47, "mean_polarisability_Å³": 11.1}, "atoms_in_ωB97X-D3(BJ)_Å": "S 0.000 0.000 0.000; O 1.221 0.706 0.285; Br -1.013 1.047 -1.690; Br 0.534 -1.865 -1.102", "run_times": ["ωB97X-D3(BJ) relaxations of a neutral species, with its vibrations, and its single points in four functionals and with spin–orbit coupling, and its ions at that structure, its Hartree–Fock orbitals and its dipole in small fields, in PySCF (4 atoms): 281 s on 4 vCPUs (AMD EPYC).", "ωB97X-D3(BJ) single points of a neutral and its cation, with the neutral's Hartree–Fock orbitals and G0W0 levels, in PySCF (4 atoms): 64 s on 4 vCPUs (AMD EPYC)."]}